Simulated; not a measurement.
{"formula": "Sc4Pt3In", "space_group": "P4/mmm", "property": "Bader charges", "method": {"name": "r²SCAN, with Bader's analysis of the density", "program": "our DFT code", "known_error": "In our tests on over 100 crystals, our DFT code's and VASP's mean charges of an element differed by 0.01 e in the median, and by about 0.3 e at most, in perchlorates, where our DFT code's match a calculation with all the electrons."}, "notes": ["Sites are numbered by element in the order of the structure's list, and are given only where an element's atoms differ by 0.05 e or more.", "A Bader charge is not an oxidation state: in a salt it's usually smaller, and in an alloy it also counts how the atoms share the space.", "Our own script averages the atoms' charges, and gives any maximum of the density on a bond between two like atoms of a non-metal or metalloid to those atoms.", "Electrons between the atoms, as in an electride, count as an atom's unless the density has a maximum there.", "The values leave out spin–orbit coupling."], "values": {"mean_charges_e": {"Sc": 1.63, "Pt": -1.91, "In": -0.78}, "charges_of_unlike_sites_e": {"Pt1": -1.75, "Pt2": -2.01, "Pt3": -1.95}, "mean_basin_volumes_Å3": {"Sc": 10.7, "Pt": 27.5, "In": 24.7}}, "structure": {"cell": {"a": 4.7, "c": 6.783}, "sites": [["Sc", "4i", 0, 0.5, 0.2362], ["Pt", "1a", 0, 0, 0], ["Pt", "1b", 0, 0, 0.5], ["Pt", "1c", 0.5, 0.5, 0], ["In", "1d", 0.5, 0.5, 0.5]], "relaxed_in": "r²SCAN", "starting_structure": "a calculated one from the Alexandria database"}, "ground_state": {"method": "r²SCAN", "program": "our DFT code", "energy_above_hull_meV_per_atom": 66, "magnetic_order": "none"}, "run_times": {"this_property": ["Our DFT code, r²SCAN single point with Bader charges (8 atoms, 576 k-points): 26 s on 4 vCPUs (AMD EPYC)."]}}